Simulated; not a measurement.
{"formula": "BaZnSbF", "space_group": "P4/nmm", "property": "Seebeck coefficient against doping and temperature", "of": {"carriers": "holes"}, "method": {"name": "Boltzmann equation at a constant relaxation time, on r²SCAN's bands with spin–orbit coupling", "program": "The DFT code and BoltzTraP2 26.3.1", "known_error": "In our tests on six undoped semimetals at 300 K, it had the wrong sign in four, and missed the measured coefficients by 9 to 177 μV/K. In later tests with the DFT code on ScAs and WSi₂, whose bands overlap by over 1 eV, it had the right signs, and missed their small coefficients by up to 7 μV/K. In our tests on 18 doped crystals with gaps under 1 eV in r²SCAN, it missed 76 measured coefficients by 24 μV/K in the median, and nine in ten by under 100."}, "notes": ["BoltzTraP2 interpolated the bands from 459 k-points that symmetry leaves distinct, and misses further points near the edges by about 2 meV.", "Each mass is that of one parabolic band with as many holes and the same conductivity or Seebeck coefficient. Those are of the holes alone, and count the undoped crystal's own among them.", "While one sign of carrier conducts, the coefficient depends on how the relaxation time changes with energy, and not on its length. The second set of values has scattering in proportion to the density of states, which in doped crystals missed measurements by more, nearly always falling short, and sometimes had the wrong sign.", "Doping only moves the Fermi level in the static crystal's bands, which is crude at 10²¹ per cm³. Phonon drag and polarons are left out, and whether the crystal can be so doped or so heated isn't calculated."], "caution": "Some of these results are doubtful; see the notes after them.", "values": {"net_doping_per_cm3": [1e+18, 1e+19, 1e+20, 1e+21], "seebeck_coefficient_microvolt_per_K": {"300 K": [-6, -1, 40, 24], "600 K": [1, 3, 21, 45], "900 K": [4, 5, 20, 61]}, "seebeck_coefficient_with_scattering_by_density_of_states_microvolt_per_K": {"300 K": [-58, -54, -5, 9], "600 K": [-91, -90, -74, 19], "900 K": [-94, -95, -93, 8]}, "seebeck_coefficient_by_axis_microvolt_per_K": {"a": {"300 K": [-6, -1, 40, 24], "600 K": [1, 3, 21, 45], "900 K": [4, 5, 20, 61]}, "c": {"300 K": [2, -1, -31, 39], "600 K": [16, 15, -1, 44], "900 K": [33, 32, 26, 59]}}, "conductivity_over_relaxation_time_1e18_per_ohm_m_s": {"300 K": [19, 19, 21, 44], "600 K": [24, 24, 25, 46], "900 K": [28, 28, 28, 48]}, "conductivity_over_relaxation_time_by_axis_1e18_per_ohm_m_s": {"a": {"300 K": [28, 28, 32, 66], "600 K": [36, 36, 37, 69], "900 K": [42, 41, 42, 71]}, "c": {"300 K": [0.22, 0.22, 0.2, 0.24], "600 K": [0.18, 0.18, 0.18, 0.22], "900 K": [0.16, 0.16, 0.16, 0.23]}}, "undoped_seebeck_coefficient_microvolt_per_K": {"300 K": -7, "600 K": 0, "900 K": 4}, "undoped_seebeck_coefficient_with_scattering_by_density_of_states_microvolt_per_K": {"300 K": -59, "600 K": -91, "900 K": -94}, "undoped_seebeck_coefficient_by_axis_microvolt_per_K": {"a": {"300 K": -7, "600 K": 0, "900 K": 4}, "c": {"300 K": 3, "600 K": 17, "900 K": 33}}, "undoped_conductivity_over_relaxation_time_1e18_per_ohm_m_s": {"300 K": 19, "600 K": 24, "900 K": 28}, "undoped_conductivity_over_relaxation_time_by_axis_1e18_per_ohm_m_s": {"a": {"300 K": 28, "600 K": 36, "900 K": 42}, "c": {"300 K": 0.22, "600 K": 0.18, "900 K": 0.16}}, "undoped_carriers_of_each_sign_per_cm3": {"300 K": 4.2e+19, "600 K": 8.6e+19, "900 K": 1.3e+20}, "fermi_level_below_the_valence_band_top_eV": {"300 K": [0.0, 0.0, 0.03, 0.25], "600 K": [-0.02, -0.01, 0.02, 0.24], "900 K": [-0.04, -0.04, 0.0, 0.23]}, "conductivity_mass_in_electron_masses": {"300 K": [0.15, 0.15, 0.18, 0.64], "600 K": [0.25, 0.25, 0.27, 0.61], "900 K": [0.34, 0.34, 0.36, 0.61]}, "seebeck_mass_in_electron_masses": {"300 K": [1.0, 0.99, 0.84, 0.79], "600 K": [0.81, 0.8, 0.76, 0.8], "900 K": [0.78, 0.78, 0.77, 0.82]}, "highest_power_factor_over_relaxation_time_1e10_W_per_m_K2_s": {"300 K": 4.3, "600 K": 9.5, "900 K": 18}, "doping_at_that_power_factor_per_cm3": {"300 K": 2e+20, "600 K": 1e+21, "900 K": 1e+21}, "seebeck_coefficient_at_that_power_factor_microvolt_per_K": {"300 K": 42, "600 K": 45, "900 K": 61}, "gap_of_these_bands_eV": 0.0}, "structure": {"origin_choice": 2, "cell": {"a": 4.445, "c": 9.798}, "sites": [["Ba", "2c", 0.25, 0.25, 0.351], ["Zn", "2a", 0.75, 0.25, 0], ["Sb", "2c", 0.25, 0.25, 0.8349], ["F", "2b", 0.75, 0.25, 0.5]], "relaxed_in": "r²SCAN", "starting_structure": "a measured one from the Crystallography Open Database"}, "ground_state": {"method": "r²SCAN", "program": "dft", "energy_above_hull_meV_per_atom": 0, "magnetic_order": "none"}, "notes_on_the_results": {"notes": ["The undoped crystal's own electrons and holes change the coefficient by 10 μV/K or more up to 10²⁰ per cm³ at 300 K, up to 10²⁰ at 600 K and up to 10²¹ at 900 K, and the second set's often at heavier doping and lower temperature too. Those values, of which some even have their sign reversed, hang on the gap, and on giving electrons and holes the same relaxation time. r²SCAN can close a real gap.", "The bands have next to no gap or overlap, against an overlap of 0.05 eV without spin–orbit coupling. A narrow gap or an overlap can change much with the method, and these results with it.", "Within 0.3 eV of their top, the valence bands have maxima at a point near k = (0.07, 0, 0.5) (4 valleys). Here k is in the reciprocal axes of the conventional cell. Valleys with a barrier of under 15 meV between them count as one.", "If the real crystal has a gap, even HSE06 may leave it too narrow or closed, since the structure was relaxed without one, which can move the bonds that set it.", "The undoped values hang on the gap, and the coefficient above all on the assumption that electrons and holes have the same relaxation time. At 900 K the two sets disagree even in its sign, so the bands alone don't settle it.", "The values without an axis are for grains of all orientations side by side. It can conduct under 5% as well along c as it does at best, so the coefficient there is of little use, and a few carriers of the other sign can set it.", "The highest power factor is sought among the dopings of 10¹⁷ to 10²¹ per cm³ that give the coefficient the carriers' own sign, and leave the Fermi level within 0.5 eV of the gap. At 600 and 900 K it is still rising at one of those limits. At 300, 600 and 900 K its coefficient is under 100 μV/K in size, so the carriers' own conduction of heat would leave a poor thermoelectric.", "The remaining notes are on the crystal's structure and ground state.", "The ground state's bands, in r²SCAN, touch or overlap only slightly, and that functional can close a real gap."]}, "run_times": {"this_property": ["r²SCAN+SOC single point with band energies, 4 runs (8 atoms, 294 k-points): from 13 s (bands at 30 k-points) to 50 s (bands at 221 k-points) on 16 vCPUs (AMD EPYC), summing to 2.1 min.", "BoltzTraP2, band interpolation and Boltzmann transport (8 atoms, 4 bands, 459 irreducible k-points): 10 s on 4 vCPUs (AMD EPYC).", "BoltzTraP2, band interpolation and search for valleys (8 atoms, 4 bands, 459 irreducible k-points): 8 s on 4 vCPUs (AMD EPYC).", "Together these used 34 vCPU-minutes."]}}